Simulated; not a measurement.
{"formula": "Sc13Sn2", "space_group": "P-1", "property": "relaxed structure and formation energy", "method": {"name": "r²SCAN", "program": "dft", "known_error": "On alloys and other crystals with few anions or none in our tests, it missed measured formation enthalpies by 0.05 eV per atom and volumes by 1.5% on average. Its competing phases and elements may have used any of our builds. Put on one zero, their energies agreed within 0.13 meV per atom in nine of ten, but about one magnetic run in fifty ended in another state."}, "notes": ["A learned potential took the relaxation's first steps, and DFT finished it. No distortion of lower symmetry was looked for, except any that an order of spins or orbitals brings, so the crystal may be unstable against one.", "The values with spin–orbit coupling rest on a further run, with no atom moved and the spins started along c. All the others leave it out.", "The hull is built from a list of measured and predicted phases of these elements, in the same method. Most of those were relaxed by a learned potential and then loosely by DFT, which in a few left the potential's cell as it was.", "In our tests the cohesive energies of 22 transition metals missed by 0.4 eV per atom on average, and a compound carries its elements' errors in proportion.", "The states at the Fermi level are averaged over about 0.1 eV.", "A label such as Sc1 counts that element's sites, in the structure's order.", "The formation energy is relative to hcp Sc (ferromagnetic in r²SCAN, unlike the real metal; the moments lower that metal by about 40 meV per Sc atom) and grey Sn.", "Our list of phases has no other structure of this formula, so none was compared.", "r²SCAN puts grey tin, the reference for Sn, about 0.1 eV per atom too far below white tin, the metal (against the real difference in Mehl et al., arXiv:2010.07168). So a metal's formation energy can be about 0.1 eV too high for each Sn atom, as our fit to measured intermetallics also finds, with a wide scatter. That changes its energy above the hull only where elemental Sn is a competing phase."], "caution": "Some of these results are doubtful; see the notes after them.", "structure": {"cell": {"a": 6.27, "b": 7.887, "c": 8.153, "alpha": 67.34, "beta": 78.1, "gamma": 82.77}, "sites": [["Sc", "1a", 0, 0, 0], ["Sc", "2i", 0.1238, 0.4842, 0.7511], ["Sc", "2i", 0.206, 0.2182, 0.1596], ["Sc", "2i", 0.2679, 0.928, 0.5887], ["Sc", "2i", 0.3107, 0.6561, 0.9782], ["Sc", "2i", 0.3647, 0.4175, 0.3865], ["Sc", "2i", 0.4709, 0.1475, 0.7895], ["Sn", "2i", 0.0582, 0.7712, 0.3781]], "relaxed_in": "r²SCAN", "before_relaxation": {"source": "a calculated one from the Alexandria database", "space_group": "P-1", "cell": {"a": 6.283, "b": 7.819, "c": 8.159, "alpha": 67, "beta": 77.9, "gamma": 82.86}, "sites": [["Sc", "1a", 0, 0, 0], ["Sc", "2i", 0.1217, 0.483, 0.7505], ["Sc", "2i", 0.1975, 0.2201, 0.1583], ["Sc", "2i", 0.2669, 0.9366, 0.584], ["Sc", "2i", 0.3139, 0.659, 0.9753], ["Sc", "2i", 0.3746, 0.4111, 0.3872], ["Sc", "2i", 0.4724, 0.1459, 0.7945], ["Sn", "2i", 0.0641, 0.7684, 0.3789]]}}, "values": {"formation_energy_eV_per_atom": -0.194, "energy_above_hull_meV_per_atom": 78, "cohesive_energy_eV_per_atom": 4.12, "band_gap_eV": 0.0, "states_at_fermi_level_per_eV_per_atom": 1.05, "unenhanced_sommerfeld_coefficient_mJ_per_K2_per_mol_of_atoms": 2.48, "density_g_per_cm3": 3.75, "volume_Å3_per_atom": 24.24, "magnetic_order": "antiferromagnetic", "kind_of_order_is_decided_in_this_method": false, "net_moment_μB_per_formula_unit": 0.0, "formation_energy_with_spin_orbit_eV_per_atom": -0.194, "band_gap_with_spin_orbit_eV": 0.0, "states_at_fermi_level_with_spin_orbit_per_eV_per_atom": 1.05, "dimensions_of_bonding": 3, "is_polar": false, "nearest_neighbours_Å": {"Sc–Sn": 2.98, "Sc–Sc": 3.05}, "neighbours": {"Sc1": "2 Sn at 2.98 Å and 10 Sc (6 at 3.05 to 3.20 and 4 at 3.65 to 3.66 Å)", "Sc2 and Sc4": "2 Sn at 2.99 to 3.08 Å and 10 Sc at 3.11 to 3.66 Å", "Sc3": "11 Sc at 3.05 to 3.55 Å and 1 Sn at 3.43 Å", "Sc5": "12 Sc at 3.12 to 3.76 Å and 1 Sn at 3.71 Å", "Sc6": "2 Sn at 3.10 and 3.17 Å and 11 Sc at 3.20 to 3.64 Å", "Sc7": "1 Sn at 3.02 Å and 11 Sc at 3.17 to 3.76 Å [1 more Sn at 3.73 Å]", "Sn": "9 Sc at 2.98 to 3.43 Å"}, "lowest_mixture_of_other_formulas": [{"formula": "Sc3Sn", "space_group": "P6_3/mmc", "share_of_atoms": 0.533, "formation_energy_eV_per_atom": -0.509, "structure_is_from": "the Materials Project"}, {"formula": "Sc", "share_of_atoms": 0.467}], "energy_above_that_mixture_meV_per_atom": 78}, "notes_on_the_results": {"notes": ["The magnetic order is undecided, since the lowest states are too close to rank with confidence. DFT often gives a metal weak moments that the real one lacks, so this one's may not be real."]}, "run_times": {"relaxation_and_ground_state": ["The learned potential PET-MAD, first guess at the structure, which DFT may not use (15 atoms): 12 s on 4 vCPUs (Intel Xeon).", "r²SCAN single point, 57 runs: from 12 s (15 atoms, 140 k-points, light settings) to 4.2 min (30 atoms, 80 k-points, spin-polarised, light settings) on 16 vCPUs (AMD EPYC), summing to 99 min.", "r²SCAN relaxation, 3 runs (spin-polarised): from 2.7 min (15 atoms, 120 k-points, 6 steps) to 7.5 min (30 atoms, 60 k-points, 8 steps) on 16 vCPUs (AMD EPYC), summing to 13 min.", "r²SCAN single point with band energies (30 atoms, 140 k-points, bands at 229 k-points, spin-polarised): 7.0 min on 16 vCPUs (Intel Xeon).", "r²SCAN single point with density of states (30 atoms, 36 k-points, 288-point k-mesh for the density of states, spin-polarised): 2.5 min on 16 vCPUs (AMD EPYC).", "r²SCAN+SOC single point with density of states (30 atoms, 36 k-points, 288-point k-mesh for the density of states): 9.9 min on 16 vCPUs (AMD EPYC).", "Together these used 35 vCPU-hours."]}}